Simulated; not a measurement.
{"formula": "YF3", "space_group": "Pnma", "property": "relaxed structure and ground state", "method": {"name": "SCAN", "program": "VASP 6.6.1", "in_general": "The crystal is relaxed with density functional theory in VASP, a plane-wave PAW code, using SCAN, a meta-GGA functional, with spin. DFT starts from a learned potential's guess (PET-MAD or PET-OMat) where that lies near the starting structure, and from the starting structure too where the guess goes far. A few collinear magnetic orders are tried wherever a moment survives, and the relaxation keeps the starting symmetry unless such an order lowers it. All this is at 0 K, for perfectly ordered crystals, without zero-point energy, spin–orbit coupling, a Hubbard U or long-range dispersion forces. VASP gives the energies, forces and stresses, and our own optimiser moves the atoms and the cell, with the stress corrected for the finite cutoff."}, "structure": {"cell": {"a": 6.37, "b": 6.853, "c": 4.362}, "sites": [["Y", "4c", 0.131, 0.25, 0.0624], ["F", "4c", 0.4778, 0.25, 0.9126], ["F", "8d", 0.1654, 0.5631, 0.8805]], "relaxed_in": "SCAN", "starting_structure": "a measured one from the Crystallography Open Database", "before_relaxation": {"space_group": "Pnma", "cell": {"a": 6.353, "b": 6.85, "c": 4.393}, "sites": [["Y", "4c", 0.134, 0.25, 0.059], ["F", "4c", 0.472, 0.25, 0.899], ["F", "8d", 0.165, 0.56, 0.863]]}}, "values": {"volume_Å3_per_atom": 11.9, "density_g_per_cm3": 5.09, "formation_energy_eV_per_atom": -4.514, "band_gap_eV": 8.71, "least_direct_gap_eV": 8.71, "magnetic_order": "none"}, "measured": ["Measured at an unlisted temperature: a = 6.353 Å, b = 6.850 Å and c = 4.393 Å (Zalkin and Templeton, Journal of the American Chemical Society 75, 2453, 1953; COD 4124705). The relaxed volume is 0.4% smaller. In the measured cell, the relaxed fractional coordinates put every atom within 0.08 Å of its measured place."], "notes_on_the_results": {"notes": ["Relaxed YF₃: space group Pnma, 16 atoms in the primitive cell, 11.90 Å³ per atom, 5.09 g/cm³", "Neighbours: Y has 9 F (3 at 2.29, 5 at 2.30 and 1 at 2.49 Å). F1 has 3 Y (1 at 2.29, 1 at 2.30 and 1 at 2.49 Å). F2 has 3 Y (1 at 2.29 and 2 at 2.30 Å). The shortest Y–Y distance is 3.58 Å.", "Formation energy: −4.514 eV per atom, from hcp Y (space group P6_3/mmc, ferromagnetic in SCAN, unlike the real metal) and F₂ molecules.", "Magnetism: no moments survive from a start with parallel spins.", "Band gap (SCAN): 8.71 eV, direct, at a point near k = (0, 0, 0.48). Here k is in the reciprocal axes of the conventional cell."]}, "run_times": {"this_calculation": ["VASP, SCAN single point, 2 runs (16 atoms): 6.3 min (24 k-points, spin-polarised, light settings) and 7.8 min (120 k-points) on 4 vCPUs (AMD EPYC).", "The learned potential PET-OMat, finite-difference Hessian to precondition DFT's relaxation (16 atoms): 8 s on 4 vCPUs (AMD EPYC).", "VASP, SCAN relaxation (16 atoms, 24 k-points, 4 steps): 2.8 min on 16 vCPUs (Intel Xeon).", "VASP, SCAN single point with band energies (16 atoms, 48 k-points, bands at 120 k-points): 25 min on 4 vCPUs (AMD EPYC).", "Together these used 3.3 vCPU-hours."]}}